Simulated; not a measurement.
{"property": "core-level binding energies and their shifts (XPS)", "surface": "amorphous SiO₂ with 4.1 OH per nm²", "species": "SiMe3(NEt2) ((diethylamino)trimethylsilane), adsorbed whole. No atom of it is within bonding distance of the surface. It accepts 1 hydrogen bond.", "structure_from": "r²SCAN+rVV10 in our DFT code relaxed it, after a search with a learned potential. It's the lowest structure found in which the adsorbate stays whole, but the search also met a lower product of a reaction. In that functional it lies at -1.06 eV from the clean slab and the free adsorbate.", "series": ["Core levels after adsorption of trimethylsilyl compounds, Me3SiX, on amorphous SiO₂ with 4.1 OH per nm², changing the group X", "Core levels after adsorption of SiMe3(NEt2) on hydroxylated amorphous oxides, changing the oxide", "Core levels after adsorption of SiMe3(NEt2) on the metals, nitrides and oxides that meet in selective deposition, changing the surface", "Core levels after adsorption of SiMe3(NEt2) on amorphous SiO₂, changing how the surface is ended"], "slab": "The slab was cut from a glass that the learned potential PET-MAD-S 1.6 quenched from the melt, and that r²SCAN+rVV10 relaxed to zero stress. Its lower part is held, and the cut bonds there are capped with H or OH. That potential chose which silanols to condense, and annealed the top, and r²SCAN+rVV10 then chose among several forms. Here its cell has 60 O, 30 Si, 31 H, 7 C and N in all, on 1.45 nm², which makes 0.69 of the added species per nm². This is one patch of 1.5 nm² of one glass, whose sites differ from each other and from other patches'. It has strained small rings, and hollows about 5 Å deep. The clean face is metastable, as a rearranged form of a slab of 101 atoms lies about 1.6 eV lower in r²SCAN+rVV10.", "definition": "A binding energy is the energy that takes one electron out of that atom's core shell, with the other electrons relaxed and the nuclei held, as in the main line of an X-ray photoelectron spectrum (XPS). It counts from the clean face's vacuum level, with the substrate's own lines held where they are on the clean face, as spectra are aligned in practice. A measured spectrum counts from the sample's Fermi level, and so lies several eV lower, so it's the distances between the lines here, the substrate's included, that compare with one. A shift is this line less the other, so that a positive one is a higher binding energy. Its initial-state part is the change in the depth of the shell's Kohn–Sham level without a hole, and its final-state part is the rest, which is negative where the hole is better screened. Satellites, multiplets and vibrations are left out.", "method": "Plane-wave PAW DFT in VASP 6.6.1, in r²SCAN, HSE06 and PBEsol, all on that one structure, with a cutoff of 450 eV, real-space projectors, Gaussian smearing of 0.05 eV, the Γ point, and the Coulomb kernel cut off across the vacuum. The PAW files are O, Si_GW, H, C and N_GW. Each energy is the difference of two self-consistent total energies, with and without the hole (ΔSCF). The hole is spherical and has no spin, and the rest of the core is frozen. The runs have no spin. The electron leaves the slab. Our own classical correction turns the thin slab, with a hole in every cell, into a thick solid with one hole. It treats the hole as a charge in a layered dielectric (after Komsa and Pasquarello, Phys. Rev. Lett. 110, 095505, 2013), whose permittivity is the slab's own answer to a field in r²SCAN. With a hole the bands' fillings are held, with few or no empty bands, so VASP's warnings of too few bands and of their order are expected. The energy is minimised until a step gains under 3 meV, or for at most 16 steps (twice, if those still gain over 30), in PBEsol from the ground state's orbitals, and then in each other functional from the last one's. That aims at the state which grows out of the ground state, though where the hole pulls an empty level down, electrons can drift into it. Charges are Bader's, from critic2, and count the hole's own. They're only a rough guide to a shift, since a hole makes its atom's basin swell, and the border between two atoms of one element moves easily. So a species' gain of Bader electrons overstates what the hole draws from the slab, most of all where its atom is bonded to the surface. A bond here is a distance within about 0.4 Å of the sum of two covalent radii.", "scale": "The calculation gives only differences, so each functional is made to match one measured line of each element, which no shift depends on: Si 2p3/2 at 107.1 eV in SiH4 gas (our estimate from the 107.3 eV that Ozaki et al., 2016 give for Si 2p, which we take for the doublet's centre); N 1s at 405.52 eV in NH3 gas (as given by Jana and Herbert, 2023); C 1s at 290.84 eV in CH4 gas (as given by Wang and Chong, 2025); O 1s at 539.9 eV in H2O gas (as given by Ozaki et al., 2016).", "known_errors": "Our lab check was on OH, water and small molecules on oxides, half of them on TiO₂. r²SCAN missed 14 measured shifts between two lines of one element in one sample by 0.30 eV on average, or 11% of their mean size (HSE06 by 0.31 eV and PBEsol by 0.29 eV), and by 1.1 at most, and had the right sign in 14 of the 14 of 0.2 eV or more. It missed 4 distances between lines of unlike elements by 0.34 eV on average, or 0.16% (HSE06 by 0.26 eV and PBEsol by 0.53 eV), and by 0.5 at most. That met our own marks. It had no case like this one, with such a species on this sort of substrate, so these values' errors may be larger. On the molecules by which we chose the PAW files, r²SCAN's shifts differed on average from those of all-electron PySCF, whose whole core relaxes, by 0.18 eV for Si (7%; 6 molecules; 0.11 eV in the final-state part alone), 0.04 eV for N (1%; 8 molecules; 0.02 eV in the final-state part alone), 0.05 eV for C (1%; 10 molecules; 0.03 eV in the final-state part alone) and 0.03 eV for O (2%; 8 molecules; 0.05 eV in the final-state part alone). In tests on a few insulators and semiconductors, a line moved by 0.03 eV on average and 0.16 at most with the holes twice as far apart, at the same coverage (21 holes, in PBEsol); by 0.03 eV on average and 0.10 at most with a thicker slab (9 holes, in PBEsol); by 0.01 eV on average and 0.08 at most with a finer k-mesh (15 holes, in PBEsol); by 0.03 eV on average and 0.13 at most with a cutoff of 600 eV and exact projectors (9 holes, in r²SCAN). Between our thin slabs of one compound, the distance of the substrate's own lines from each other varies by up to about 0.4 eV (0.7 in SrTiO₃). No shift of a surface species from a free molecule was checked against measurements, and such a one also has the error of the face's vacuum level. The lines are for this coverage, and include the field of the species in the other cells. In three PBEsol tests outside metals, a quarter of the coverage moved a line by 0.14 to 0.37 eV, or 14 to 27% of the species' change to the vacuum level. A line also depends on its structure: bonds 0.02 Å shorter moved one molecule's Hf 4f by 0.22 eV.", "substrate": {"about": "Its own lines are of a hole on one atom near the clean slab's middle, which is only 5 Å under its outermost atoms, moved by their initial-state shifts to the mean of that element's atoms there.", "binding_energy_eV": {"Si 2p3/2": {"r²SCAN": 108.86, "HSE06": 108.91, "PBEsol": 108.59}, "O 1s": {"r²SCAN": 538.2, "HSE06": 538.17, "PBEsol": 538.16}}, "standard_deviation_of_those_atoms'_levels_in_r²SCAN_eV": {"Si": 0.18, "O": 0.16}, "electronic_permittivity_in_the_slab's_middle_in_r²SCAN": 2.3, "change_of_the_vacuum_level_from_the_clean_face's_in_r²SCAN_eV": -0.64}, "lines": [{"line": "Si 2p3/2", "atom": "Si1", "which_is": "Si in SiMe3(NEt2) (which has no bond to the surface), bonded to N and 3 C", "atoms_like_it_with_itself": 1, "bond_lengths_ang": {"N": [1.79], "C": [1.86, 1.86, 1.87]}, "height_over_the_clean_face's_outermost_heavy_atom_ang": 0.7, "binding_energy_eV": {"r²SCAN": 106.06, "HSE06": 106.09, "PBEsol": 106.02}, "shifts": [{"from": "the substrate's own line", "eV": {"r²SCAN": -2.8, "HSE06": -2.83, "PBEsol": -2.57}, "initial-state_part_in_r²SCAN_eV": -2.38, "final-state_part_in_r²SCAN_eV": -0.42}, {"from": "free SiMe3(NEt2)'s Si bonded to N and 3 C", "eV": {"r²SCAN": 0.31, "HSE06": 0.3, "PBEsol": 0.26}, "initial-state_part_in_r²SCAN_eV": 0.93, "final-state_part_in_r²SCAN_eV": -0.62}], "in_r²SCAN": {"bader_charge_without_and_with_the_hole_e": [2.84, 2.09], "species'_gain_of_bader_electrons_with_the_hole": 0.06, "correction_for_the_hole's_images_already_included_eV": 2.47}}, {"line": "N 1s", "atom": "N2", "which_is": "N in SiMe3(NEt2) (which has no bond to the surface), bonded to 2 C and Si", "atoms_like_it_with_itself": 1, "bond_lengths_ang": {"C": [1.48, 1.48], "Si": [1.79]}, "hydrogen_bonds": ["accepted from O, 1.59 Å from the H"], "height_over_the_clean_face's_outermost_heavy_atom_ang": 1.4, "binding_energy_eV": {"r²SCAN": 404.31, "HSE06": 404.34, "PBEsol": 404.44}, "shifts": [{"from": "free SiMe3(NEt2)'s N bonded to 2 C and Si", "eV": {"r²SCAN": 0.93, "HSE06": 0.91, "PBEsol": 0.89}, "initial-state_part_in_r²SCAN_eV": 1.66, "final-state_part_in_r²SCAN_eV": -0.73}], "in_r²SCAN": {"bader_charge_without_and_with_the_hole_e": [-1.47, -1.31], "species'_gain_of_bader_electrons_with_the_hole": 0.11, "correction_for_the_hole's_images_already_included_eV": 2.52}}, {"line": "C 1s", "atom": "C3", "which_is": "C in SiMe3(NEt2) (which has no bond to the surface), bonded to 3 H and Si", "atoms_like_it_with_itself": 3, "bond_lengths_ang": {"H": [1.09, 1.09, 1.09], "Si": [1.86]}, "height_over_the_clean_face's_outermost_heavy_atom_ang": 0.2, "binding_energy_eV": {"r²SCAN": 289.57, "HSE06": 289.59, "PBEsol": 289.57}, "shifts": [{"from": "free SiMe3(NEt2)'s C bonded to 3 H and Si", "eV": {"r²SCAN": -0.01, "HSE06": 0.0, "PBEsol": -0.06}, "initial-state_part_in_r²SCAN_eV": 0.66, "final-state_part_in_r²SCAN_eV": -0.67}], "in_r²SCAN": {"bader_charge_without_and_with_the_hole_e": [-0.66, -1.36], "species'_gain_of_bader_electrons_with_the_hole": 0.04, "range_of_the_like_atoms'_initial-state_shifts_from_this_one_eV": [-0.1, 0.0], "correction_for_the_hole's_images_already_included_eV": 2.43}}, {"line": "C 1s", "atom": "C4", "which_is": "C in SiMe3(NEt2) (which has no bond to the surface), bonded to 2 H, N and C", "atoms_like_it_with_itself": 2, "bond_lengths_ang": {"H": [1.09, 1.09], "N": [1.48], "C": [1.52]}, "height_over_the_clean_face's_outermost_heavy_atom_ang": 2.3, "binding_energy_eV": {"r²SCAN": 291.49, "HSE06": 291.53, "PBEsol": 291.46}, "shifts": [{"from": "free SiMe3(NEt2)'s C bonded to 2 H, N and C", "eV": {"r²SCAN": 0.37, "HSE06": 0.38, "PBEsol": 0.32}, "initial-state_part_in_r²SCAN_eV": 0.98, "final-state_part_in_r²SCAN_eV": -0.61}], "in_r²SCAN": {"bader_charge_without_and_with_the_hole_e": [0.38, -0.77], "species'_gain_of_bader_electrons_with_the_hole": 0.06, "range_of_the_like_atoms'_initial-state_shifts_from_this_one_eV": [0.0, 0.22], "correction_for_the_hole's_images_already_included_eV": 2.58}}, {"line": "C 1s", "atom": "C5", "which_is": "C in SiMe3(NEt2) (which has no bond to the surface), bonded to 3 H and C", "atoms_like_it_with_itself": 2, "bond_lengths_ang": {"H": [1.09, 1.09, 1.09], "C": [1.52]}, "height_over_the_clean_face's_outermost_heavy_atom_ang": 3.5, "binding_energy_eV": {"r²SCAN": 290.72, "HSE06": 290.74, "PBEsol": 290.69}, "shifts": [{"from": "free SiMe3(NEt2)'s C bonded to 3 H and C", "eV": {"r²SCAN": 0.5, "HSE06": 0.5, "PBEsol": 0.44}, "initial-state_part_in_r²SCAN_eV": 0.99, "final-state_part_in_r²SCAN_eV": -0.49}], "in_r²SCAN": {"bader_charge_without_and_with_the_hole_e": [0.03, -1.1], "species'_gain_of_bader_electrons_with_the_hole": 0.05, "range_of_the_like_atoms'_initial-state_shifts_from_this_one_eV": [0.0, 0.25], "correction_for_the_hole's_images_already_included_eV": 2.69}}], "agreement_of_the_functionals": {"shifts_whose_sign_they_agree_on": 5, "shifts_whose_sign_they_disagree_on": 0, "other_shifts_within_0.1_eV_of_zero_in_one_or_more": 1, "their_mean_span": "0.09 eV, or 11% of the shifts' mean size"}, "clean_face's_top_atoms'_binding_energies_in_r²SCAN_eV": ["Si bonded to 4 O, 1.7 Å deep: 108.88"], "structure": {"about": "In Å, with z along the outward normal. The atoms with lines are numbered, and the rest of the species and the slab's nearest atoms follow.", "cell_ang": [[12.048, 0.0, 0.0], [-0.184, 12.041, 0.0], [0.0, 0.0, 25.0]], "atoms": ["Si1 0.00 0.00 0.00", "N2 -1.57 0.48 0.71", "C3 0.87 1.55 -0.54", "C4 -1.63 1.71 1.53", "C5 -0.78 1.70 2.80", "C 1.06 -0.95 1.21", "H 0.55 -1.84 1.59", "H 1.38 -0.36 2.06", "H 1.96 -1.30 0.69", "C -0.40 -1.11 -1.44", "H -0.71 -2.11 -1.13", "H -1.20 -0.69 -2.06", "H 0.48 -1.22 -2.07", "H 0.27 2.15 -1.23", "H 1.79 1.28 -1.07", "H 1.16 2.19 0.30", "C -3.80 -0.61 1.18", "C -2.29 -0.66 1.33", "H -4.26 -1.46 1.70", "H -4.23 0.30 1.61", "H -4.10 -0.64 0.13", "H -2.03 -0.73 2.40", "H -1.91 -1.58 0.88", "H -1.33 2.54 0.89", "H -2.67 1.89 1.79", "H -1.01 0.86 3.45", "H 0.29 1.66 2.56", "H -0.95 2.62 3.36", "H -2.49 1.02 -0.46", "H -3.46 -2.45 -0.42", "H -5.00 1.09 -1.04", "O -0.36 3.36 -3.23", "O -3.21 1.42 -1.10", "O -3.21 -3.10 -1.07", "O -0.61 0.74 -4.28", "O -2.13 3.87 -1.47", "O -0.37 -1.92 -4.70", "H -6.80 -0.12 -0.85", "O -5.94 1.24 -1.29", "O -3.65 -2.02 -3.48", "Si -1.16 4.61 -2.54", "O -7.12 -1.03 -0.74", "Si -1.02 -0.53 -5.24", "Si -1.15 2.29 -4.19", "O 0.62 -4.26 -3.64", "Si -3.14 2.71 -2.05", "O -5.65 -2.84 -2.09", "O -2.64 -0.56 -5.34", "Si -4.10 -3.16 -2.42"]}, "run_times": ["the ground state of a slab in VASP, in PBEsol and then r²SCAN and then HSE06, with its answer to a field (129 atoms): 1,438 s on 16 vCPUs (AMD EPYC).", "a core hole of a slab in VASP, in PBEsol and then r²SCAN and then HSE06, 5 runs (129 atoms): 526 to 767 s each on 16 vCPUs (AMD EPYC, Intel Xeon)."]}